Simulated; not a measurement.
{"material": "amorphous SiO₂/largely crystalline HfO₂ with an oxide layer of 50% V and 50% Y, at 3.6×10¹⁴ cations/cm²", "family": "thinner and thicker dipole layers between amorphous silica and largely crystalline hafnia", "design": {"dopant": "V", "codopant": "Y", "share": 50, "cations": 4}, "added_cations_1e14_per_cm2": {"V": 1.81, "Y": 1.81}, "method": "Learned potentials made this structure. NEP89 quenched the two films, and PET-MAD relaxed them, and then, with every mass set to 25 u, melted the middle of the stack at 5000 K, held it at 3200 K for 4.5 ps, cooled it to 1400 K in 9 ps and then to 100 K, and relaxed it. r²SCAN at 500 eV (PAW, Γ point, dipole correction) then relaxed it for up to 12 steps, towards 0.12 eV/Å. Atoms tagged 0 stayed where the potentials put them, and those tagged 2 moved as one body. The undoped stacks' and crystalline oxides' values were calculated beforehand in the DFT code, with the same PAW files. A threshold shift is the vacuum step of a blank, which is the same stack with a layer of HfO₂, less this stack's. The blank's layer has as many cations as this one. What HSE06 adds to the blank is taken from a blank with eight. No cell was tested for whether bonds still join the silica to the hafnia.", "check_against_measurements": "At this dose the method failed its check. With La, Al and Y, mean shifts from the blank were 0.165 V off, where predicting no shift gives 0.166, though the three came out in the measured order. From the stack with no layer, which wasn't the check's zero, they were 0.05 V off. The measured values were interpolated or scaled from other doses, and the other elements and quantities are unchecked at this one. No measured shift was compared for V. Measured with Y alone, in other stacks: −0.14 V for 0.1 nm of its oxide, and −0.22 V for 0.7 nm (Zheng et al., IEEE Transactions on Electron Devices, 2022).", "limits": "There is no silicon channel, gate metal or fixed charge, and the layer was put at the interface by hand. The potentials have no explicit long-range electrostatics. PET-MAD's energies favour large dipoles more than r²SCAN's do, so it probably exaggerates differences between layers. The slab's free faces can set its gap. The melt's height is fixed by an assumed volume for each oxide, which the added thickness mostly repeats.", "note": "This is one small glass. Its step scatters from glass to glass by 0.6 to 1.2 V, depending on the layer, so only the mean of many is a prediction. A state's shares are as the DFT code divides it among the atoms, and another division would give other shares.", "zero_of_the_shifts": "The blank only adds HfO₂ to HfO₂, which should shift nothing, yet its vacuum step lies 0.21 ± 0.05 V from that of the stack with no layer, for an unknown cause. So the zero of these shifts is unsure by about that much, and those from the blank were mostly more negative than the measured ones. This layer's mean shift is negative from the blank and positive from the stack with no layer, so the calculation doesn't show which way it moves a threshold.", "threshold_shift_of_all_cells_V": {"mean": -0.202, "standard_error": 0.075, "cells": 128, "mean_from_the_stack_with_no_layer": 0.011}, "r2SCAN": {"vacuum_step_hafnia_less_silica_eV": -1.118, "slab_gap_eV": 2.177, "highest_filled_state_shares": {"O": 0.94, "Si": 0.0, "Hf": 0.06, "V": 0.0, "Y": 0.0}, "lowest_empty_state_shares": {"O": 0.3, "Si": 0.0, "Hf": 0.02, "V": 0.67, "Y": 0.0}, "threshold_shift_V": 0.058, "largest_force_left_eV_per_angstrom": 0.042, "dopants": {"V": {"effective_coordination_number": 3.79, "oxygen_bond_angstrom": 1.719, "share_of_its_oxygens_on_Si": 0.12, "share_of_its_oxygens_on_Hf": 0.62}, "Y": {"effective_coordination_number": 5.89, "oxygen_bond_angstrom": 2.306, "share_of_its_oxygens_on_Si": 0.33, "share_of_its_oxygens_on_Hf": 0.58}}, "Si_O_Si_bridges": 44, "oxygens_on_one_Si": 8, "O_O_bonds": 0}, "structure_from_the_learned_potentials": {"cell_angstrom": [10.5, 10.5, 28.0], "elements": "O O Si O O O O Si Si O O Si O O O Si O O Si Si Si O O Si O O O Si O O Si Si O O O O O Si Si O O O Si Si O O Si O O Si O O O O O O O O O Si O Si Si O O O O Si Si O O Si Hf O O O Hf Hf O O O Hf O Hf O Hf Hf O O Hf Hf O O O O Hf O O O O Hf Hf O Hf Hf O O O O O O O O O Hf Hf Hf Hf O O O O O Hf O O Hf O O O O Hf O O O Hf Hf O O O Hf O O O O V O Y O O O O Y O V O", "tags": "100010111010110001101101111100110011101101010001000101011110010100001000112212121111212222222122211212122112112211121222122111111112122211221221111111111111", "positions_angstrom": [[10.039, 2.978, 10.085], [0.514, 7.755, 8.048], [7.578, 5.099, 6.086], [5.448, 2.96, 7.44], [9.812, 0.529, 11.389], [6.96, 9.418, 5.869], [1.411, 5.49, 14.59], [9.855, 4.417, 10.813], [2.665, 0.518, 9.519], [1.35, 4.02, 5.502], [10.196, 3.394, 14.33], [0.034, 3.964, 6.486], [1.291, 1.288, 9.726], [3.081, 0.014, 11.012], [3.249, 5.728, 5.732], [6.077, 6.374, 8.34], [7.47, 6.648, 5.512], [9.934, 5.726, 9.837], [10.223, 1.367, 10.034], [3.808, 7.034, 6.496], [7.108, 3.126, 11.512], [8.336, 4.176, 11.388], [5.039, 7.69, 5.667], [6.846, 1.222, 13.858], [2.093, 7.297, 12.405], [7.838, 9.801, 10.521], [6.965, 1.85, 10.497], [5.009, 4.994, 10.667], [6.71, 7.757, 7.773], [0.316, 5.029, 7.678], [6.761, 0.306, 9.828], [4.272, 9.408, 11.11], [4.504, 6.445, 7.87], [2.979, 3.756, 7.573], [7.814, 7.707, 17.974], [9.006, 8.581, 12.746], [0.439, 4.584, 12.041], [4.164, 3.02, 8.397], [0.241, 4.766, 13.66], [7.65, 0.148, 13.01], [4.05, 3.232, 5.249], [1.881, 6.341, 9.694], [5.555, 2.891, 5.834], [8.659, 9.938, 11.936], [9.461, 0.794, 8.68], [3.743, 1.508, 8.806], [9.966, 0.881, 7.15], [5.377, 10.108, 10.202], [0.534, 10.145, 6.838], [2.902, 4.169, 5.982], [2.411, 9.718, 8.577], [6.009, 6.048, 9.917], [6.595, 4.036, 5.322], [9.916, 0.576, 14.706], [0.008, 2.388, 6.874], [5.829, 8.848, 15.055], [5.847, 4.102, 11.695], [3.787, 5.666, 11.431], [3.718, 8.046, 10.456], [0.559, 6.25, 8.688], [9.084, 4.483, 5.92], [4.801, 9.62, 14.096], [1.488, 8.949, 7.492], [4.431, 3.899, 9.669], [8.576, 0.774, 6.34], [6.12, 1.372, 5.659], [6.996, 5.216, 7.621], [7.029, 0.372, 6.595], [2.757, 6.847, 10.995], [2.605, 8.134, 6.606], [6.599, 0.377, 8.219], [6.583, 7.89, 6.148], [2.183, 7.598, 14.397], [2.805, 2.221, 19.159], [6.469, 5.646, 22.743], [1.55, 0.398, 20.937], [4.021, 3.783, 18.684], [2.661, 9.145, 21.219], [4.589, 1.754, 16.701], [9.327, 3.897, 20.738], [3.292, 9.269, 14.55], [1.303, 5.448, 16.901], [7.555, 1.625, 15.301], [9.632, 3.682, 18.618], [4.027, 2.148, 22.707], [9.172, 7.575, 14.559], [0.074, 0.395, 22.324], [4.08, 0.399, 20.743], [9.275, 2.148, 22.698], [2.664, 2.148, 21.228], [7.911, 5.646, 21.215], [9.274, 5.651, 22.694], [6.47, 9.141, 22.743], [10.336, 9.03, 18.7], [1.218, 2.146, 22.751], [5.325, 0.393, 22.328], [4.077, 3.895, 20.744], [10.159, 6.667, 16.578], [9.402, 5.727, 13.76], [6.796, 3.894, 20.936], [3.657, 7.573, 18.28], [5.324, 7.393, 22.321], [5.406, 6.966, 17.52], [5.325, 3.894, 22.329], [7.912, 2.145, 21.221], [0.43, 3.643, 16.928], [3.119, 5.665, 18.971], [1.547, 3.896, 20.938], [8.28, 5.495, 19.045], [7.134, 0.216, 17.311], [9.324, 7.395, 20.732], [6.797, 0.395, 20.933], [0.395, 5.514, 18.729], [2.589, 7.144, 16.6], [6.743, 2.232, 17.619], [0.072, 3.896, 22.326], [6.513, 8.847, 16.915], [2.661, 5.648, 21.221], [1.216, 5.649, 22.745], [9.328, 0.4, 20.736], [8.111, 3.832, 16.915], [4.075, 7.394, 20.737], [6.469, 2.142, 22.747], [3.842, 0.566, 18.44], [8.028, 2.38, 19.081], [2.879, 2.487, 14.631], [0.685, 0.312, 18.8], [2.025, 0.636, 17.313], [5.309, 1.948, 18.984], [3.178, 4.126, 16.758], [2.636, 9.309, 19.121], [0.072, 7.396, 22.318], [4.818, 9.37, 17.884], [1.544, 7.396, 20.926], [4.027, 9.144, 22.693], [7.911, 9.145, 21.213], [7.047, 5.74, 17.435], [0.18, 2.156, 19.222], [6.795, 7.395, 20.926], [1.218, 9.143, 22.743], [9.692, 7.204, 18.541], [9.276, 9.147, 22.689], [4.025, 5.649, 22.699], [5.783, 4.205, 17.889], [8.436, 9.109, 15.762], [4.098, 3.043, 15.638], [0.478, 8.311, 14.634], [0.974, 1.926, 15.698], [7.19, 2.615, 13.072], [5.532, 3.687, 15.024], [5.323, 0.715, 14.049], [9.807, 0.839, 17.176], [8.0, 4.145, 14.744], [4.894, 9.107, 12.559], [8.824, 0.306, 15.912], [7.571, 6.239, 15.552]]}, "structure_after_r2SCAN": {"cell_angstrom": [10.5, 10.5, 28.0], "elements": "O O Si O O O O Si Si O O Si O O O Si O O Si Si Si O O Si O O O Si O O Si Si O O O O O Si Si O O O Si Si O O Si O O Si O O O O O O O O O Si O Si Si O O O O Si Si O O Si Hf O O O Hf Hf O O O Hf O Hf O Hf Hf O O Hf Hf O O O O Hf O O O O Hf Hf O Hf Hf O O O O O O O O O Hf Hf Hf Hf O O O O O Hf O O Hf O O O O Hf O O O Hf Hf O O O Hf O O O O V O Y O O O O Y O V O", "tags": "100010111010110001101101111100110011101101010001000101011110010100001000112212121111212222222122211212122112112211121222122111111112122211221221111111111111", "positions_angstrom": [[10.032, 3.041, 9.996], [0.514, 7.755, 8.048], [7.578, 5.099, 6.086], [5.448, 2.96, 7.44], [9.776, 0.655, 11.374], [6.96, 9.418, 5.869], [1.362, 5.67, 14.432], [9.845, 4.479, 10.724], [2.648, 0.529, 9.507], [1.35, 4.02, 5.502], [10.113, 3.572, 14.138], [0.034, 3.964, 6.486], [1.288, 1.326, 9.707], [3.047, -0.015, 10.984], [3.249, 5.728, 5.732], [6.077, 6.374, 8.34], [7.47, 6.648, 5.512], [9.888, 5.802, 9.78], [10.22, 1.429, 10.001], [3.808, 7.034, 6.496], [7.112, 3.194, 11.385], [8.324, 4.262, 11.289], [5.039, 7.69, 5.667], [6.759, 1.296, 13.663], [2.07, 7.438, 12.27], [7.868, 9.853, 10.438], [6.972, 1.924, 10.378], [4.985, 5.027, 10.654], [6.71, 7.757, 7.773], [0.316, 5.029, 7.678], [6.765, 0.35, 9.808], [4.258, 9.399, 11.04], [4.504, 6.445, 7.87], [2.979, 3.756, 7.573], [7.724, 7.875, 17.72], [9.027, 8.664, 12.629], [0.461, 4.68, 11.905], [4.164, 3.02, 8.397], [0.213, 4.939, 13.503], [7.547, 0.157, 12.892], [4.05, 3.232, 5.249], [1.893, 6.318, 9.654], [5.555, 2.891, 5.834], [8.65, 10.015, 11.864], [9.461, 0.794, 8.68], [3.743, 1.508, 8.806], [9.966, 0.881, 7.15], [5.387, 10.193, 10.249], [0.534, 10.145, 6.838], [2.902, 4.169, 5.982], [2.411, 9.718, 8.577], [6.006, 6.066, 9.915], [6.595, 4.036, 5.322], [9.772, 0.76, 14.458], [0.008, 2.388, 6.874], [5.731, 9.12, 14.936], [5.847, 4.142, 11.666], [3.77, 5.709, 11.419], [3.762, 8.043, 10.328], [0.559, 6.25, 8.688], [9.084, 4.483, 5.92], [4.69, 9.796, 13.932], [1.488, 8.949, 7.492], [4.425, 3.918, 9.659], [8.576, 0.774, 6.34], [6.12, 1.372, 5.659], [6.996, 5.216, 7.621], [7.029, 0.372, 6.595], [2.764, 6.892, 10.923], [2.605, 8.134, 6.606], [6.599, 0.377, 8.219], [6.583, 7.89, 6.148], [2.123, 7.815, 14.265], [2.688, 2.433, 18.841], [6.324, 5.868, 22.427], [1.404, 0.62, 20.621], [3.933, 3.966, 18.384], [2.516, 9.367, 20.903], [4.491, 1.896, 16.356], [9.181, 4.118, 20.422], [3.178, 9.531, 14.405], [1.283, 5.617, 16.726], [7.384, 1.711, 15.132], [9.534, 3.876, 18.326], [3.881, 2.37, 22.391], [9.148, 7.695, 14.453], [-0.071, 0.616, 22.008], [3.934, 0.62, 20.427], [9.13, 2.369, 22.382], [2.518, 2.37, 20.912], [7.765, 5.867, 20.899], [9.128, 5.872, 22.378], [6.325, 9.363, 22.428], [10.188, 9.25, 18.397], [1.072, 2.368, 22.435], [5.18, 0.614, 22.012], [3.932, 4.117, 20.428], [10.077, 6.835, 16.333], [9.377, 5.895, 13.546], [6.651, 4.115, 20.62], [3.584, 7.787, 18.051], [5.179, 7.615, 22.005], [5.308, 7.16, 17.283], [5.179, 4.116, 22.013], [7.767, 2.367, 20.905], [0.389, 3.836, 16.691], [2.958, 5.855, 18.639], [1.402, 4.118, 20.622], [8.168, 5.68, 18.742], [7.102, 0.396, 17.176], [9.179, 7.616, 20.416], [6.652, 0.616, 20.618], [0.283, 5.716, 18.496], [2.52, 7.351, 16.367], [6.653, 2.421, 17.319], [-0.073, 4.118, 22.011], [6.434, 9.07, 16.763], [2.515, 5.869, 20.905], [1.071, 5.87, 22.429], [9.183, 0.621, 20.42], [8.022, 4.014, 16.597], [3.93, 7.615, 20.421], [6.324, 2.364, 22.431], [3.71, 0.769, 18.121], [7.91, 2.603, 18.782], [2.772, 2.704, 14.313], [0.551, 0.526, 18.511], [1.906, 0.847, 17.017], [5.179, 2.163, 18.656], [3.117, 4.296, 16.463], [2.489, 9.53, 18.808], [-0.074, 7.617, 22.003], [4.756, 9.564, 17.757], [1.398, 7.618, 20.611], [3.882, 9.365, 22.378], [7.765, 9.366, 20.897], [6.944, 5.92, 17.143], [0.072, 2.37, 18.978], [6.649, 7.617, 20.61], [1.073, 9.364, 22.428], [9.593, 7.404, 18.278], [9.131, 9.368, 22.373], [3.88, 5.87, 22.383], [5.685, 4.392, 17.571], [8.359, 9.278, 15.575], [4.01, 3.212, 15.318], [0.434, 8.528, 14.499], [0.871, 2.105, 15.409], [7.252, 2.648, 12.909], [5.447, 3.848, 14.707], [5.198, 0.878, 13.723], [9.725, 1.106, 16.914], [7.921, 4.334, 14.447], [4.814, 9.045, 12.5], [8.725, 0.471, 15.702], [7.485, 6.416, 15.271]]}, "run_times": ["melt and quench of 2 cells with the learned potential PET-MAD, 64 runs (156 atoms): 1,928 to 7,287 s each on 4 vCPUs (AMD EPYC, Intel Xeon).", "r²SCAN relaxation, 128 runs (156 atoms): 80 to 894 s each on 16 vCPUs (AMD EPYC, Intel Xeon).", "HSE06 single point, 4 runs (156 atoms): 507 to 569 s each on 16 vCPUs (AMD EPYC)."]}